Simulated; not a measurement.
{"formula": "CsNdTe2", "space_group": "R-3m", "property": "lattice thermal conductivity", "of": {"temperature_K": 300}, "method": {"name": "the phonons' Boltzmann equation with three-phonon, four-phonon and isotope scattering, and wave-like tunnelling between branches, on forces from r²SCAN+rVV10", "program": "Our DFT code, phono3py 4.13 and FourPhonon 1.3, with our own scripts for the force constants", "known_error": "In our test of r²SCAN near 300 K on 44 crystals that are bonded in three dimensions, it lay typically 13% above single crystals' measured values and 50% above polycrystals', and one in ten was off by a factor of 2."}, "notes": ["The conductivity is a mean over directions, for the perfect lattice as it is at 0 K, whether or not that survives to this temperature.", "The force constants were fitted to the forces in 108 randomly displaced supercells, with Born charges found by perturbation theory in our DFT code with r²SCAN.", "The strongest bonds set the cubic forces' share, which says little of a loosely held atom.", "The carriers' medians are weighted by the heat that each mode carries, and that of the free path needn't be the product of the other two. These medians follow whichever modes still carry the heat, so more scattering can raise them.", "Branches are counted from the lowest at each wavevector.", "The phonons' mesh has 3,969 wavevectors, and a listed mode's share of the heat is that of all its equivalent wavevectors together. The modes nearest Γ also stand for the longer waves that the mesh misses, so their shares, and those of the lowest frequencies, depend on the mesh.", "Tunnelling between branches is in the conductivity, and is left out of the shares of the heat and of the medians.", "The 4f levels of Nd, which scatter phonons and hold heat in a real crystal, are left out.", "Wavevectors q are in the reciprocal axes of the conventional cell.", "Our tests of these vibrations against measurement had no crystal with a partly filled 4f shell in the core.", "The values leave out spin–orbit coupling.", "The remaining notes are on the crystal's structure and ground state.", "Nd is calculated as trivalent, with its 4f electrons held in the core, so their moment and levels are left out. Its PAW file is pslibrary's, regenerated with an added f projector that was set by agreement with VASP.", "The gap in r²SCAN+rVV10 is typically 20 to 30% too narrow, by our tests.", "With spin–orbit coupling a gap in r²SCAN+rVV10 is usually too narrow, so it needn't be nearer the real one than the gap without.", "The ground state's values with spin–orbit coupling are our DFT code's without it, plus the changes that VASP finds in r²SCAN, since our DFT code can't add it with our PAW files that hold 4f electrons in the core."], "caution": "Some of these results are doubtful; see the notes after them.", "structure": {"cell": {"a": 4.624, "c": 26.644}, "sites": [["Cs", "3a", 0, 0, 0], ["Nd", "3b", 0, 0, 0.5], ["Te", "6c", 0, 0, 0.2324]], "relaxed_in": "r²SCAN+rVV10", "starting_structure": "a measured one from the Crystallography Open Database"}, "values": {"conductivity_W_per_m_K": 2.0, "conductivity_by_axis_W_per_m_K": {"a": 2.1, "b": 2.1, "c": 1.8}, "isotopically_pure_conductivity_W_per_m_K": 2.0, "conductivity_in_100_nm_grains_W_per_m_K": 1.6, "conductivity_by_axis_within_one_100_nm_grain_W_per_m_K": {"a": 1.7, "b": 1.7, "c": 1.3}, "frequency_below_which_heat_is_carried_in_100_nm_grains_cm-1": {"50%": 43, "90%": 104}, "percent_of_heat_by_the_lowest_three_branches_in_100_nm_grains": 69, "lattice_thermal_diffusivity_mm2_per_s": 2.0, "isochoric_heat_capacity_MJ_per_m3_K": 0.99, "heat_carriers": {"median_free_path_nm": 15, "median_speed_km_per_s": 1.5, "median_lifetime_ps": 10, "percent_of_heat_capacity_that_carries_half_the_heat": 5.3}, "frequency_below_which_heat_is_carried_cm-1": {"50%": 39, "90%": 80}, "percent_of_heat_by_frequency_cm-1": {"0 to 20": 21, "20 to 40": 31, "40 to 60": 27, "60 to 80": 10, "80 to 100": 2, "100 to 120": 3, "over 120": 5}, "percent_of_heat_by_branch": {"1": 29, "2": 27, "3": 18, "4": 5, "5": 9, "6": 4, "7 to 12": 9}, "modes_that_carry_the_most_heat": [{"branch": 1, "at": "q = (0, 1/21, 1/3)", "equivalent_wavevectors": 6, "frequency_cm-1": 10, "speed_km_per_s": 1.8, "lifetime_ps": 260, "percent_of_heat": 2.8}, {"branch": 2, "at": "q = (1/21, 0, 1/3)", "equivalent_wavevectors": 6, "frequency_cm-1": 10, "speed_km_per_s": 1.9, "lifetime_ps": 180, "percent_of_heat": 2.1}, {"branch": 3, "at": "q = (1/21, 0, 0)", "equivalent_wavevectors": 6, "frequency_cm-1": 13, "speed_km_per_s": 3.3, "lifetime_ps": 51, "percent_of_heat": 1.9}, {"branch": 2, "at": "q = (1/21, 0, 0)", "equivalent_wavevectors": 6, "frequency_cm-1": 7, "speed_km_per_s": 2.0, "lifetime_ps": 120, "percent_of_heat": 1.6}, {"branch": 3, "at": "q = (0, 0, 1/3)", "equivalent_wavevectors": 2, "frequency_cm-1": 13, "speed_km_per_s": 3.1, "lifetime_ps": 99, "percent_of_heat": 1.3}, {"branch": 1, "at": "q = (1/21, 0, 0)", "equivalent_wavevectors": 6, "frequency_cm-1": 7, "speed_km_per_s": 2.0, "lifetime_ps": 64, "percent_of_heat": 0.9}, {"branch": 2, "at": "q = (1/21, 1/21, 1/3)", "equivalent_wavevectors": 12, "frequency_cm-1": 14, "speed_km_per_s": 2.2, "lifetime_ps": 35, "percent_of_heat": 0.8}, {"branch": 1, "at": "q = (1/21, 1/21, 1/3)", "equivalent_wavevectors": 12, "frequency_cm-1": 14, "speed_km_per_s": 2.1, "lifetime_ps": 35, "percent_of_heat": 0.8}], "heat_capacity_weighted_anharmonic_linewidth_percent_of_frequency": 1.7, "cubic_forces_at_classical_thermal_displacements_percent_of_harmonic": 23, "four_phonon_percent_of_heat_carrying_phonons_scattering": 10, "tunnelling_percent_of_conductivity": 3}, "ground_state": {"method": "r²SCAN+rVV10", "program": "our DFT code", "energy_above_hull_meV_per_atom": 0, "magnetic_order_without_4f_moments": "none"}, "notes_on_the_results": {"notes": ["The conductivity would be 12% higher without four-phonon scattering, and 3% lower in the relaxation-time approximation.", "Our own correction for the longest sound waves, which phono3py's mesh samples poorly, gives 5% of the conductivity.", "The grains' walls are taken to scatter every phonon. The conductivity in grains includes 0.06 W/(m K) of tunnelling, which was calculated again with the walls' scattering added to the modes' widths. The values by axis within one grain include tunnelling.", "Tunnelling isn't calculated again for the mean values without four-phonon scattering and with one isotope of each element, but is held at 0.06 W/(m K).", "By the fitted force constants, the lowest optical mode at Γ is 54 cm⁻¹, moving the atoms mostly perpendicular to c, with 74% of its kinetic energy on Cs and 16% on Nd; and the lowest mode of the waves that double the cell, at q = (0, 0, 3/2), is 28 cm⁻¹, moving the atoms mostly perpendicular to c, with 58% of its kinetic energy on Te and 42% on Nd. Under 40 cm⁻¹ the fit can be off by tens of cm⁻¹, and can hide a weak instability. A mode can be low because its atoms are heavy, so these shares needn't show which atom is held most loosely.", "A separate calculation of its harmonic spectrum, by frozen waves, found no imaginary mode at its own wavevectors.", "The remaining notes are on the crystal's structure and ground state.", "The ground state's band edges weren't searched for again with spin–orbit coupling, so its gap with that may be too wide."]}, "run_times": {"this_property": ["Drawing of randomly displaced supercells: 1 s on 4 vCPUs (Intel Xeon).", "Our DFT code, r²SCAN+rVV10 single point, 56 runs: from 15 s (16 atoms, 2×2×2 k-mesh) to 36 s (32 atoms, 4 k-points) on 4 vCPUs (AMD EPYC), summing to 22 min.", "Our DFT code, r²SCAN+rVV10 single point, 56 runs: from 6 s (24 atoms, 2×2×2 k-mesh) to 32 s (32 atoms, 2×2×2 k-mesh) on 16 vCPUs, summing to 13 min.", "Our DFT code, r²SCAN DFPT permittivity and Born charges with their ground state (4 atoms, 100 k-points, 240-point k-mesh for the field's response in a reduced basis, 1,920-point k-mesh for the sum of the electric susceptibility): 4.1 min on 4 vCPUs (AMD EPYC).", "phono3py and FourPhonon, phonon Boltzmann transport with three-phonon scattering and randomly sampled four-phonon processes, after a fit of force constants to given forces (4 atoms, 3,969 three-phonon q-points): 5.0 min on 16 vCPUs (AMD EPYC).", "Together these used 6.5 vCPU-hours."]}}